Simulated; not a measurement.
{"material": "P2₁2₁2 Pd₇Se₄(010) on Pm-3m LaPb₃(100)", "family": "joints between two conductors", "design": {"substrate": "LaPb3", "film": "Pd7Se4", "fit": 1}, "method": "One abrupt interface between two stoichiometric slabs in vacuum, at 0 K, with the film strained to the substrate. Indices are on the axes of each space group's standard setting. Each crystal was relaxed beforehand in r²SCAN+rVV10 in VASP. The learned potential PET-MAD ranked its faces and endings, and with D3 chose the arrangement, and but for magnetic metals and some other magnets set the film's thinning and inner displacements and each slab's far face, which DFT holds as they are. r²SCAN+rVV10 in our DFT code (PAW, 480 eV, dipole correction) relaxed up to 6 Å on each side of the interface, and the same atoms of each slab alone, for up to three pairs of endings. The values are those of the pair with the highest work of separation less the cost of its two cuts, which is the potential's less what the bare slabs gain in DFT. That pair's bare film is then compared, by its shape, with a table, made once beforehand, of the substrates that this library's calculations relaxed for the same cut of its face. Here the most like of them lies clearly above the lowest in a cell that tiles this one, of those with no more paired anions. So the film is also started from that lowest slab, strained to fit, and relaxed and run in the same way as the search's. It ends 0.23 J/m² lower, so the work of separation, the film's bare levels and the contact potential are that film's.", "check_against_measurements": {"summary": "The works were compared with published values for 30 pairs. The 6 pairs of solid elements, whose values rest on estimated surface energies, were 0.27 J/m² off (root mean square), but the 24 of a metal on a carbide, nitride or boride, mostly measured as liquid drops and then raised by 28% (the median by which the solid metals' calculated surface energies exceed their liquids' measured surface tensions), were 1.3 J/m² too high on average, and their differences hardly beat predicting none (1.15 against 1.26 J/m²). The work functions of 41 faces, nearly all of elements, were 0.31 eV off, and 0.11 eV too low on average. Works between other compounds, and the distance, are unchecked. About a fifth of the library was added after this comparison: most of its magnets, ordered alloys and semimetals, every crystal of over 24 atoms, and those with Pr, Nd or a noble gas.", "properties": {"work of separation": {"bar": "missed, with an error in a change of 1.18 J/m², against a bar of 0.45 and 1.44 for predicting no change", "least_change_taken_as_resolved": "1.45 J/m²"}, "contact potential": {"bar": "missed, with an error in a change of 0.41 eV, against a bar of 0.30 and 0.82 for predicting no change", "least_change_taken_as_resolved": "0.45 eV"}}}, "warnings": ["Nothing tests how far the two crystals would react in time, or whether this interface could be grown. Other faces, endings or oxygen contents can give very different values."], "caution": "Some of these results are doubtful; see the notes after them.", "substrate": {"formula": "LaPb3", "space_group": "Pm-3m", "lattice_lengths_A": [4.921, 4.921, 4.921], "face": "(100)", "cells_in_the_ending": 1, "outer_planes_before_relaxing": "LaPb, Pb₂ at 2.5 Å", "on_the_relaxed_bare_face": "each element's outermost atom lies at a depth of 0.0 Å for Pb and 0.3 Å for La", "bare_work_function_eV": 3.29}, "film": {"formula": "Pd7Se4", "space_group": "P2_12_12", "lattice_lengths_A": [6.988, 10.298, 5.315], "face": "(010)", "cells_in_the_ending": 1, "outer_planes_before_relaxing": "Pd, Pd at 0.5 Å, PdSe₂ at 1.4 Å, Pd at 2.2 Å", "on_the_relaxed_bare_face": "each element's outermost atom lies at a depth of 0.0 Å for Se and 0.5 Å for Pd", "note": "The lattice lengths are the unstrained crystal's, and the bare levels the strained film's.", "bare_work_function_eV": 5.16}, "fit": "4 cells of Pd₇Se₄(010) on 6 of LaPb₃(100), with [100] along [011], in 145.3 Å² and 204 atoms; the film is strained by −0.4% and −1.8% in the plane and +2.1% along its normal", "values": {"work_of_separation_J_per_m2": 2.05, "shortest_distance_across_A": 2.63, "contact_potential_eV": 1.86}, "standard_errors": {}, "definitions": {"work_of_separation_J_per_m2": "The energy to part the interface into two relaxed slabs, with the film still strained.", "shortest_distance_across_A": "The shortest distance between an atom of the substrate and one of the film.", "contact_potential_eV": "The film's work function less the substrate's, on the bare faces that join."}, "search": ["the learned potential PET-MAD, with D3's dispersion, relaxed 32 placings of 4 pairs of endings, and has a work of separation of 2.21 J/m² for this one, against its own bare slabs", "LaPb₃ ends, before relaxing and in one cell of its face, in LaPb, Pb₂ at 2.5 Å", "Pd₇Se₄ ends, before relaxing and in one cell of its face, in Pd, Pd at 0.5 Å, PdSe₂ at 1.4 Å, Pd at 2.2 Å", "Pd₇Se₄ is chiral, and the search may have laid it in either hand"], "other_endings": ["with Pd₇Se₄ ending in PdSe, PdSe at 0.6 Å, Pd at 1.5 Å, Pd at 2.0 Å, the search's own cells rank 0.24 J/m² behind in the same DFT, and that pair was taken no further", "with LaPb₃ ending in Pb₂, LaPb at 2.5 Å, the search's own cells rank 0.40 J/m² behind in the same DFT, and that pair was taken no further"], "bonding": "shortest distance across 2.63 Å (Pd–Pb, the film's atom first); contacts within 1.17 times their covalent radii and 0.7 Å of both atoms' shortest: Pd–Pb 8.3 per nm² at 2.63–3.17 Å, Pd–La 11.0 per nm² at 2.73–3.48 Å, Se–La 6.2 per nm² at 2.89–3.28 Å, Se–Pb 1.4 per nm² at 3.00–3.04 Å", "structure": {"cell_A": [[4.921, 4.921, 0.0], [-14.763, 14.763, 0.0], [0.0, 0.0, 43.2]], "symbols": "Pb Pb La Pb Pb Pb La Pb Pb Pb La Pb Pb Pb La Pb Pb Pb La Pb Pb Pb La Pb Pb Pb La Pb Pb Pb La Pb Pb Pb La Pb Pb Pb La Pb Pb Pb La Pb Pb Pb La Pb Pb Pb La Pb Pb Pb La Pb Pb Pb La Pb Pb Pb La Pb Pb Pb La Pb Pb Pb La Pb Se Pd Pd Se Pd Pd Pd Se Se Pd Pd Se Pd Pd Se Pd Pd Pd Se Se Pd Pd Se Pd Pd Se Pd Pd Pd Se Se Pd Pd Se Pd Pd Se Pd Pd Pd Se Se Pd Pd Se Pd Pd Se Pd Pd Pd Se Se Pd Pd Se Pd Pd Se Pd Pd Pd Se Se Pd Pd Se Pd Pd Se Pd Pd Pd Se Se Pd Pd Se Pd Pd Se Pd Pd Pd Se Se Pd Pd Se Pd Pd Se Pd Pd Pd Se Se Pd Pd Se Pd Pd Se Pd Pd Pd Se Se Pd Pd Se Pd Pd Se Pd Pd Pd Se Se Pd Pd Se Pd Pd Se Pd Pd Pd Se Se Pd Pd", "substrate_atoms": 72, "positions_from_the_learned_potential_A": [[-9.84, 12.3, 7.17], [-7.39, 9.83, 7.16], [-4.93, 14.76, 9.93], [-7.38, 12.3, 9.43], [-9.84, 12.3, 12.26], [-7.38, 9.84, 12.26], [-9.84, 9.84, 14.72], [-7.38, 12.3, 14.72], [-9.74, 12.32, 17.26], [-7.37, 9.8, 17.26], [-4.93, 14.75, 19.94], [-7.23, 12.18, 19.59], [-9.84, 17.22, 7.17], [-7.39, 14.76, 7.16], [-9.85, 14.76, 9.93], [-7.38, 17.22, 9.43], [-9.84, 17.22, 12.26], [-7.38, 14.76, 12.26], [-9.84, 14.76, 14.72], [-7.38, 17.22, 14.72], [-9.82, 17.27, 17.2], [-7.3, 14.77, 17.16], [-9.52, 14.89, 19.78], [-12.21, 12.38, 19.42], [-4.92, 7.38, 7.17], [-2.47, 4.91, 7.16], [-0.01, 9.84, 9.93], [-2.46, 7.38, 9.43], [-4.92, 7.38, 12.26], [-2.46, 4.92, 12.26], [-4.92, 4.92, 14.72], [-2.46, 7.38, 14.72], [-5.05, 7.27, 17.32], [-2.47, 5.02, 17.19], [-0.04, 9.43, 20.06], [-2.53, 7.34, 19.42], [-4.92, 12.3, 7.17], [-2.47, 9.83, 7.16], [-4.93, 9.84, 9.93], [-2.46, 12.3, 9.43], [-4.92, 12.3, 12.26], [-2.46, 9.84, 12.26], [-4.92, 9.84, 14.72], [-2.46, 12.3, 14.72], [-5.01, 12.22, 17.21], [-2.57, 9.74, 17.27], [-5.09, 9.53, 20.24], [-2.69, 12.12, 19.39], [0.0, 2.46, 7.17], [-12.31, 14.76, 7.16], [4.91, 4.92, 9.93], [-12.3, 17.22, 9.43], [-0.0, 2.46, 12.26], [-12.3, 14.76, 12.26], [0.0, 0.0, 14.72], [2.46, 2.46, 14.72], [0.16, 2.51, 17.16], [-12.26, 14.85, 17.32], [4.68, 4.99, 19.71], [2.29, 2.62, 19.94], [0.0, 7.38, 7.17], [2.45, 4.91, 7.16], [-0.01, 4.92, 9.93], [2.46, 7.38, 9.43], [0.0, 7.38, 12.26], [2.46, 4.92, 12.26], [-0.0, 4.92, 14.72], [2.46, 7.38, 14.72], [0.03, 7.43, 17.12], [2.43, 4.93, 17.16], [0.13, 5.26, 19.89], [-2.24, 2.65, 19.19], [-9.17, 18.74, 36.04], [0.83, 1.46, 35.68], [3.31, 3.9, 35.26], [0.89, 3.86, 35.42], [-1.57, 1.67, 34.44], [-12.07, 15.39, 33.92], [1.69, 4.66, 33.04], [-11.24, 17.59, 33.05], [0.4, 1.06, 33.12], [-9.07, 18.52, 32.18], [-0.17, 2.91, 31.69], [2.57, 5.52, 30.78], [2.47, 3.08, 30.71], [0.01, 0.59, 30.19], [-12.3, 15.48, 30.13], [-9.97, 17.63, 29.21], [0.67, 3.86, 28.7], [-13.14, 14.61, 27.82], [-0.19, 1.66, 27.83], [2.91, 3.48, 27.83], [2.54, 5.7, 26.94], [-11.27, 16.36, 26.5], [-9.01, 18.62, 25.45], [0.84, 1.42, 25.54], [3.33, 3.93, 24.99], [0.85, 3.77, 24.89], [-1.4, 1.6, 23.9], [-12.12, 15.39, 23.59], [1.79, 4.54, 22.39], [-11.23, 17.54, 22.79], [0.43, 0.74, 22.51], [-9.14, 17.8, 21.52], [-0.28, 2.8, 21.23], [1.9, 7.67, 36.04], [-2.86, 5.15, 35.68], [-0.38, 7.59, 35.26], [-2.8, 7.55, 35.42], [-5.26, 5.37, 34.44], [-0.99, 4.32, 33.92], [-2.0, 8.35, 33.04], [-0.17, 6.52, 33.05], [-3.29, 4.75, 33.12], [2.01, 7.45, 32.18], [-3.86, 6.6, 31.69], [-1.12, 9.21, 30.78], [-1.22, 6.77, 30.71], [-3.68, 4.28, 30.19], [-1.23, 4.41, 30.13], [1.1, 6.56, 29.21], [-3.02, 7.55, 28.7], [-2.07, 3.53, 27.82], [-3.88, 5.36, 27.83], [-0.79, 7.17, 27.83], [-1.15, 9.39, 26.94], [-0.18, 5.29, 26.44], [1.99, 7.57, 25.47], [-2.84, 5.1, 25.48], [-0.41, 7.63, 24.93], [-2.85, 7.46, 24.91], [-5.13, 5.38, 23.9], [-1.01, 4.37, 23.42], [-2.06, 8.46, 22.46], [-0.3, 6.65, 22.48], [-3.24, 4.7, 22.48], [1.97, 7.22, 21.76], [-4.12, 6.86, 21.47], [-1.79, 11.36, 36.04], [-6.55, 8.84, 35.68], [-4.07, 11.28, 35.26], [-6.49, 11.24, 35.42], [-8.95, 9.06, 34.44], [-4.68, 8.01, 33.92], [-5.69, 12.04, 33.04], [-3.86, 10.21, 33.05], [-6.98, 8.44, 33.12], [-1.69, 11.14, 32.18], [-7.55, 10.29, 31.69], [-4.81, 12.9, 30.78], [-4.91, 10.46, 30.71], [-7.38, 7.97, 30.19], [-4.92, 8.1, 30.13], [-2.59, 10.25, 29.21], [-6.71, 11.24, 28.7], [-5.76, 7.22, 27.82], [-7.58, 9.05, 27.83], [-4.48, 10.87, 27.83], [-4.84, 13.08, 26.94], [-3.88, 8.95, 26.48], [-1.75, 11.3, 25.52], [-6.6, 8.88, 25.56], [-4.21, 11.29, 25.02], [-6.69, 11.24, 24.78], [-8.77, 8.9, 23.89], [-4.79, 8.25, 23.64], [-5.63, 12.33, 22.2], [-3.95, 10.46, 22.71], [-6.9, 8.47, 22.39], [-1.77, 11.02, 21.73], [-7.92, 10.61, 21.74], [-5.48, 15.05, 36.04], [-10.24, 12.53, 35.68], [-7.76, 14.97, 35.26], [-10.18, 14.93, 35.42], [-12.65, 12.75, 34.44], [-8.38, 11.7, 33.92], [-9.38, 15.74, 33.04], [-7.55, 13.9, 33.05], [-10.67, 12.13, 33.12], [-5.38, 14.83, 32.18], [-11.24, 13.98, 31.69], [-8.5, 16.6, 30.78], [-8.6, 14.15, 30.71], [-11.07, 11.67, 30.19], [-8.61, 11.79, 30.13], [-6.28, 13.94, 29.21], [-10.4, 14.93, 28.7], [-9.45, 10.92, 27.82], [-11.27, 12.74, 27.83], [-8.17, 14.56, 27.83], [-8.53, 16.77, 26.94], [-7.59, 12.67, 26.46], [-5.36, 14.92, 25.46], [-10.24, 12.44, 25.5], [-7.74, 15.0, 25.01], [-10.2, 14.81, 25.05], [-12.44, 12.72, 23.75], [-8.37, 12.64, 23.46], [-9.34, 15.41, 22.71], [-7.18, 14.32, 21.85], [-10.47, 12.98, 21.96], [-10.5, 10.83, 23.04], [-12.13, 14.79, 20.86]], "relaxed_positions_A": [[-9.84, 12.3, 7.17], [-7.39, 9.83, 7.16], [-4.93, 14.76, 9.93], [-7.38, 12.3, 9.43], [-9.84, 12.3, 12.26], [-7.38, 9.84, 12.26], [-9.84, 9.84, 14.72], [-7.38, 12.3, 14.72], [-9.74, 12.31, 17.29], [-7.37, 9.82, 17.32], [-4.88, 14.93, 20.12], [-7.12, 12.24, 19.72], [-9.84, 17.22, 7.17], [-7.39, 14.76, 7.16], [-9.85, 14.76, 9.93], [-7.38, 17.22, 9.43], [-9.84, 17.22, 12.26], [-7.38, 14.76, 12.26], [-9.84, 14.76, 14.72], [-7.38, 17.22, 14.72], [-9.86, 17.27, 17.21], [-7.27, 14.78, 17.2], [-9.46, 14.94, 19.74], [-12.25, 12.48, 19.5], [-4.92, 7.38, 7.17], [-2.47, 4.91, 7.16], [-0.01, 9.84, 9.93], [-2.46, 7.38, 9.43], [-4.92, 7.38, 12.26], [-2.46, 4.92, 12.26], [-4.92, 4.92, 14.72], [-2.46, 7.38, 14.72], [-5.05, 7.31, 17.31], [-2.45, 5.02, 17.25], [-0.04, 9.57, 19.96], [-2.48, 7.38, 19.49], [-4.92, 12.3, 7.17], [-2.47, 9.83, 7.16], [-4.93, 9.84, 9.93], [-2.46, 12.3, 9.43], [-4.92, 12.3, 12.26], [-2.46, 9.84, 12.26], [-4.92, 9.84, 14.72], [-2.46, 12.3, 14.72], [-4.99, 12.26, 17.27], [-2.58, 9.77, 17.29], [-5.04, 9.57, 20.25], [-2.65, 12.16, 19.46], [0.0, 2.46, 7.17], [-12.31, 14.76, 7.16], [4.91, 4.92, 9.93], [-12.3, 17.22, 9.43], [0.0, 2.46, 12.26], [-12.3, 14.76, 12.26], [0.0, 0.0, 14.72], [2.46, 2.46, 14.72], [0.21, 2.5, 17.23], [-12.26, 14.83, 17.28], [4.77, 4.94, 19.74], [2.33, 2.59, 20.07], [0.0, 7.38, 7.17], [2.45, 4.91, 7.16], [-0.01, 4.92, 9.93], [2.46, 7.38, 9.43], [0.0, 7.38, 12.26], [2.46, 4.92, 12.26], [0.0, 4.92, 14.72], [2.46, 7.38, 14.72], [0.04, 7.4, 17.17], [2.47, 4.94, 17.22], [0.15, 5.24, 19.95], [-2.23, 2.63, 19.25], [-9.25, 18.71, 36.11], [0.76, 1.42, 35.75], [3.24, 3.87, 35.34], [0.82, 3.83, 35.49], [-1.65, 1.64, 34.51], [-12.14, 15.36, 34.0], [1.62, 4.63, 33.12], [-11.31, 17.56, 33.12], [0.33, 1.03, 33.2], [-9.14, 18.49, 32.25], [-0.24, 2.88, 31.76], [2.5, 5.49, 30.85], [2.4, 3.05, 30.79], [-0.07, 0.56, 30.26], [-12.38, 15.45, 30.21], [-10.05, 17.6, 29.28], [0.6, 3.83, 28.77], [-13.21, 14.57, 27.89], [-0.27, 1.63, 27.9], [2.83, 3.45, 27.91], [2.47, 5.67, 27.02], [-11.33, 16.33, 26.55], [-9.11, 18.64, 25.59], [0.79, 1.41, 25.59], [3.25, 3.9, 25.05], [0.78, 3.76, 24.94], [-1.46, 1.55, 24.01], [-12.22, 15.3, 23.67], [1.76, 4.52, 22.46], [-11.19, 17.42, 22.84], [0.35, 0.75, 22.61], [-9.03, 17.93, 21.72], [-0.26, 2.78, 21.23], [1.83, 7.63, 36.11], [-2.93, 5.11, 35.75], [-0.45, 7.56, 35.34], [-2.87, 7.52, 35.49], [-5.34, 5.33, 34.51], [-1.07, 4.29, 34.0], [-2.07, 8.32, 33.12], [-0.24, 6.48, 33.12], [-3.37, 4.72, 33.2], [1.93, 7.42, 32.25], [-3.93, 6.57, 31.76], [-1.19, 9.18, 30.85], [-1.29, 6.74, 30.79], [-3.76, 4.25, 30.26], [-1.31, 4.37, 30.21], [1.02, 6.52, 29.28], [-3.09, 7.52, 28.77], [-2.14, 3.5, 27.89], [-3.96, 5.32, 27.9], [-0.86, 7.14, 27.91], [-1.22, 9.36, 27.02], [-0.25, 5.3, 26.48], [1.93, 7.56, 25.56], [-2.86, 5.08, 25.52], [-0.47, 7.67, 24.98], [-2.92, 7.45, 24.97], [-5.12, 5.38, 23.97], [-1.09, 4.29, 23.46], [-1.97, 8.4, 22.45], [-0.22, 6.53, 22.64], [-3.29, 4.68, 22.48], [1.98, 7.21, 21.8], [-4.1, 6.89, 21.5], [-1.86, 11.32, 36.11], [-6.63, 8.81, 35.75], [-4.14, 11.25, 35.34], [-6.56, 11.21, 35.49], [-9.03, 9.02, 34.51], [-4.76, 7.98, 34.0], [-5.76, 12.01, 33.12], [-3.93, 10.17, 33.12], [-7.06, 8.41, 33.2], [-1.76, 11.11, 32.25], [-7.62, 10.26, 31.76], [-4.89, 12.87, 30.85], [-4.98, 10.43, 30.79], [-7.45, 7.94, 30.26], [-5.0, 8.06, 30.21], [-2.67, 10.22, 29.28], [-6.78, 11.21, 28.77], [-5.83, 7.19, 27.89], [-7.65, 9.01, 27.9], [-4.55, 10.83, 27.91], [-4.91, 13.05, 27.02], [-3.95, 8.95, 26.53], [-1.76, 11.28, 25.57], [-6.64, 8.84, 25.6], [-4.22, 11.3, 25.1], [-6.7, 11.22, 24.85], [-8.8, 8.9, 23.93], [-4.84, 8.24, 23.65], [-5.6, 12.35, 22.26], [-3.91, 10.44, 22.77], [-6.92, 8.49, 22.39], [-1.73, 10.99, 21.78], [-7.87, 10.7, 21.93], [-5.55, 15.01, 36.11], [-10.32, 12.5, 35.75], [-7.83, 14.94, 35.34], [-10.25, 14.9, 35.49], [-12.72, 12.71, 34.51], [-8.45, 11.67, 34.0], [-9.45, 15.7, 33.12], [-7.62, 13.86, 33.12], [-10.75, 12.1, 33.2], [-5.45, 14.8, 32.25], [-11.31, 13.95, 31.76], [-8.58, 16.56, 30.85], [-8.67, 14.12, 30.79], [-11.14, 11.63, 30.26], [-8.69, 11.75, 30.21], [-6.36, 13.91, 29.28], [-10.47, 14.9, 28.77], [-9.52, 10.88, 27.89], [-11.34, 12.7, 27.9], [-8.24, 14.52, 27.91], [-8.6, 16.74, 27.02], [-7.64, 12.64, 26.52], [-5.41, 14.89, 25.53], [-10.25, 12.41, 25.59], [-7.8, 14.98, 25.1], [-10.26, 14.75, 25.08], [-12.53, 12.62, 24.06], [-8.39, 12.75, 23.54], [-9.41, 15.5, 22.77], [-7.15, 14.38, 22.01], [-10.23, 12.84, 21.69], [-10.53, 10.96, 23.19], [-11.95, 14.8, 21.01]], "largest_force_eV_per_A": 0.063}, "notes_on_the_results": {"warnings": ["The joined cell has rearranged, moving an atom of Pd in Pd₇Se₄ by 1.8 Å, and another search could end elsewhere.", "Alone, the slab of Pd₇Se₄ has rearranged, moving an atom of Pd by 3.1 Å. Its bare levels are that slab's, and the work is measured against it.", "The joined cell is the search's own, and wasn't started again from the lower bare film, so it may not be the lowest. A lower one would have a higher work, and could have another line-up and dipole.", "The comparison with measurements had each search's own bare slabs and joined cell, so it doesn't test a work that is found this way."]}, "run_times": ["structure search with the learned potential PET-MAD and D3 (204 atoms): 238 s on 16 vCPUs (Intel Xeon).", "r²SCAN+rVV10 relaxation of a slab in our DFT code, 7 runs (72 to 204 atoms): 64 to 860 s each on 16 vCPUs (AMD EPYC).", "r²SCAN+rVV10 single point of a slab in our DFT code, 3 runs (204 atoms): 355 to 572 s each on 60 vCPUs (AMD EPYC).", "r²SCAN+rVV10 single point of a slab in our DFT code, 4 runs (72 to 132 atoms): 68 to 352 s each on 16 vCPUs (AMD EPYC).", "r²SCAN+rVV10 relaxation of the film that starts from the table's slab in our DFT code (132 atoms): 301 s on 16 vCPUs (Intel Xeon).", "r²SCAN+rVV10 single point of the film that starts from the table's slab in our DFT code (132 atoms): 771 s on 16 vCPUs (Intel Xeon)."]}